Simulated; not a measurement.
{"formula": "Tl2AgU2Se6", "space_group": "C2/m", "property": "magnetic ground state among collinear orders", "method": {"name": "r²SCAN+rVV10", "program": "dft", "known_error": "On compounds of Ce, Yb and the actinides in our tests, it told rightly whether a magnet has a net moment or is an antiferromagnet in 29 of 41, and gave moments to 30 of 43 that have no magnetic order. Its competing phases and elements may have used any of our builds. Put on one zero, their energies agreed within 0.13 meV per atom in nine of ten, but about one magnetic run in fifty ended in another state."}, "notes": ["The moments are spins alone, and a site's is that within a sphere whose radius is about 0.4 of its atom's shortest bond.", "A label such as Se2 counts that element's sites, in the structure's order.", "The values with spin–orbit coupling rest on a further run, with no atom moved and the spins started along c. All the others leave it out. A small change in an actinide's spin doesn't show that the coupling matters little.", "A partly filled 5f shell has several states in r²SCAN, and a calculation can end in one that is up to 0.1 eV per atom above the lowest, with another gap and another ranking of the magnetic orders.", "The moments on uranium are the spins alone, without the orbital moment, which opposes the spin and is usually as large or larger. The real moments on uranium, and their order, may be quite different, or they may vanish.", "r²SCAN+rVV10 can give a metal moments that are too large, or that the real one lacks, and can choose the wrong order."], "caution": "Some of these results are doubtful; see the notes after them.", "values": {"magnetic_order": "antiferromagnetic", "kind_of_order_is_decided_in_this_method": true, "net_moment_μB_per_formula_unit": 0.0, "site_moments_μB": {"U": [1.71, -1.71], "Se2": [0.08, -0.08]}, "with_spin_orbit": {"sizes_of_spin_moments_μB": {"U": 1.55}}, "without_it_on_the_same_k_points": {"sizes_of_spin_moments_μB": {"U": 1.71}}, "list_of_orders": [{"order": "the ground state's order (spins opposed in 1/3 of the U–U pairs at 4.07 Å and all at 7.98 Å)", "energy_meV_per_magnetic_atom": -8.8}, {"order": "spins opposed in none of the U–U pairs at 4.07 Å and all at 7.98 Å", "energy_meV_per_magnetic_atom": -2.2}, {"order": "spins opposed in 1/3 of the U–U pairs at 4.07 Å and none at 7.98 Å", "energy_meV_per_magnetic_atom": -2.1}, {"order": "spins opposed in 2/3 of the U–U pairs at 4.07 Å and none at 7.98 Å", "energy_meV_per_magnetic_atom": -1.4}, {"order": "parallel spins", "energy_meV_per_magnetic_atom": 0}, {"order": "spins opposed in all of the U–U pairs at 4.07 Å and all at 7.98 Å", "energy_meV_per_magnetic_atom": 115}]}, "structure": {"cell": {"a": 7.053, "b": 12.224, "c": 7.984, "beta": 105.9}, "sites": [["Tl", "4g", 0, 0.1587, 0], ["Ag", "2c", 0, 0, 0.5], ["U", "4h", 0, 0.3328, 0.5], ["Se", "4i", 0.2831, 0, 0.298], ["Se", "8j", 0.2408, 0.1771, 0.7097]], "relaxed_in": "r²SCAN+rVV10", "starting_structure": "a calculated one from the Alexandria database"}, "ground_state": {"method": "r²SCAN+rVV10", "program": "dft", "energy_above_hull_meV_per_atom": 49}, "notes_on_the_results": {"notes": ["By their coarse meshes of k-points, the list's energies can be several meV off.", "Spins are parallel out to 4.07 Å, and opposed in all of the U–U pairs at 4.09 Å.", "This is the lowest state found from 13 collinear starts. The list's distances and energies, per U, are from rougher runs with fewer k-points, on the structure relaxed from parallel spins. With the two compared states relaxed and with the full k-points, this state lies 4.6 meV per U below parallel spins. The list leaves out further states, from +0.6 up.", "The ground state's Fermi level lies about 0.3 eV above a gap of about 0.4 eV, with 2 electrons between them for every 22 atoms. r²SCAN puts the filled 5f levels of uranium too high and the empty ones too low, which can close a gap."]}}